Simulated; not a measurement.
{"formula": "ScZrFeCu", "space_group": "F-43m", "property": "relaxed structure and formation energy", "method": {"name": "r²SCAN", "program": "dft", "known_error": "On magnetic metals in our tests, it missed measured formation enthalpies by 0.08 eV per atom and volumes by 2% on average. Its competing phases and elements may have used any of our builds. Put on one zero, their energies agreed within 0.13 meV per atom in nine of ten, but about one magnetic run in fifty ended in another state."}, "notes": ["A learned potential took the relaxation's first steps, and DFT finished it. No distortion of lower symmetry was looked for, except any that an order of spins or orbitals brings, so the crystal may be unstable against one.", "The hull is built from a list of measured and predicted phases of these elements, in the same method. Most of those were relaxed by a learned potential and then loosely by DFT, which in a few left the potential's cell as it was.", "In our tests the cohesive energies of 22 transition metals missed by 0.4 eV per atom on average, and a compound carries its elements' errors in proportion.", "The states at the Fermi level are averaged over about 0.1 eV.", "Our list of phases has no other structure of this formula, so none was compared.", "r²SCAN puts the magnetic metals Cr, Fe and Co too low in energy beside many of their compounds, so one that has been made can seem unstable, most of all where that element is among its competing phases. In our tests, the formation energies of CoSb, Co₂P, Zr₂Co, HfCo₂, FeGe, FeSi and Cr₃Si lay about 0.1 to 0.2 eV per atom above measured ones, but those of Pt's alloys with Cr or Fe (CrPt₃, FePt, FePt₃ and Fe₃Pt) lay about as far below.", "r²SCAN can give a metal moments that are too large, or that the real one lacks, and can choose the wrong order."], "structure": {"cell": {"a": 6.428}, "sites": [["Sc", "4a", 0, 0, 0], ["Zr", "4b", 0.5, 0.5, 0.5], ["Fe", "4c", 0.25, 0.25, 0.25], ["Cu", "4d", 0.75, 0.75, 0.75]], "relaxed_in": "r²SCAN", "before_relaxation": {"source": "a calculated one from the Alexandria database", "space_group": "F-43m", "cell": {"a": 6.405}, "sites": [["Sc", "4a", 0, 0, 0], ["Zr", "4b", 0.5, 0.5, 0.5], ["Fe", "4c", 0.25, 0.25, 0.25], ["Cu", "4d", 0.75, 0.75, 0.75]]}}, "values": {"formation_energy_eV_per_atom": -0.067, "energy_above_hull_meV_per_atom": 143, "cohesive_energy_eV_per_atom": 4.64, "band_gap_eV": 0.0, "states_at_fermi_level_per_eV_per_atom": 0.88, "unenhanced_sommerfeld_coefficient_mJ_per_K2_per_mol_of_atoms": 2.07, "density_g_per_cm3": 6.39, "volume_Å3_per_atom": 16.6, "magnetic_order": "ferromagnetic", "kind_of_order_is_decided_in_this_method": true, "net_moment_μB_per_formula_unit": 0.5, "dimensions_of_bonding": 3, "is_polar": false, "nearest_neighbours_Å": {"Sc–Cu": 2.78, "Sc–Fe": 2.78, "Zr–Fe": 2.78}, "neighbours": {"Sc": "4 Cu at 2.78 Å, 4 Fe at 2.78 Å and 6 Zr at 3.21 Å", "Zr": "4 Fe at 2.78 Å, 4 Cu at 2.78 Å and 6 Sc at 3.21 Å", "Fe": "4 Sc at 2.78 Å, 4 Zr at 2.78 Å and 6 Cu at 3.21 Å", "Cu": "4 Sc at 2.78 Å, 4 Zr at 2.78 Å and 6 Fe at 3.21 Å"}, "lowest_mixture_of_other_formulas": [{"formula": "ScCu", "space_group": "Pm-3m", "share_of_atoms": 0.475, "formation_energy_eV_per_atom": -0.27, "structure_is_from": "the Materials Project"}, {"formula": "ZrFe2", "space_group": "Fd-3m", "share_of_atoms": 0.375, "formation_energy_eV_per_atom": -0.199, "structure_is_from": "the Materials Project"}, {"formula": "ScZr8", "space_group": "P6/mmm", "share_of_atoms": 0.113, "formation_energy_eV_per_atom": -0.02, "structure_is_by_analogy": true}, {"formula": "Zr2Cu", "space_group": "I4/mmm", "share_of_atoms": 0.037, "formation_energy_eV_per_atom": -0.128, "structure_is_from": "the Materials Project"}], "energy_above_that_mixture_meV_per_atom": 143}, "notes_on_the_results": {"notes": ["The formation energy is relative to hcp Sc (ferromagnetic in r²SCAN, unlike the real metal; the moments lower that metal by about 40 meV per Sc atom), ω-Zr (lower in r²SCAN than its usual form), ferromagnetic bcc Fe and fcc Cu."]}, "run_times": {"relaxation_and_ground_state": ["The learned potential PET-OMat, first guess at the structure, which DFT may not use (4 atoms): 9 s on 4 vCPUs (AMD EPYC).", "r²SCAN single point, 4 runs (4 atoms, spin-polarised): from 15 s (5×5×5 k-mesh) to 28 s (8×8×8 k-mesh, light settings) on 4 vCPUs (Intel Xeon), summing to 89 s.", "r²SCAN relaxation (4 atoms, 9×9×9 k-mesh, spin-polarised, 5 steps): 28 s on 4 vCPUs (Intel Xeon).", "r²SCAN relaxation, 4 runs (spin-polarised): from 7 s (4 atoms, 15×15×15 k-mesh, 4 steps) to 40 s (8 atoms, 1,728 k-points, 5 steps) on 16 vCPUs (AMD EPYC), summing to 77 s.", "r²SCAN single point, 8 runs (light settings): from 9 s (4 atoms, 8×8×8 k-mesh) to 1.9 min (16 atoms, 128 k-points, spin-polarised) on 4 vCPUs (Intel Xeon), summing to 6.7 min.", "r²SCAN single point, 2 runs (spin-polarised): 20 s (8 atoms, 1,728 k-points) and 53 s (16 atoms, 864 k-points) on 16 vCPUs (AMD EPYC).", "r²SCAN single point with band energies (4 atoms, 3,456 k-points, bands at 132 k-points, spin-polarised): 28 s on 4 vCPUs (Intel Xeon).", "Together these used 77 vCPU-minutes."]}}